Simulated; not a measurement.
{"formula": "MnCu3", "space_group": "I4/mmm", "property": "plasma frequency and Fermi velocity", "method": {"name": "r²SCAN", "program": "The DFT code and BoltzTraP2 26.3.1", "known_error": "In our tests on 28 metals, its plasma frequencies missed the measured ones by 13% in the median and were mostly too high, most of all in the magnets Fe and FeSn, at 1.7 and 2.6 times the measured."}, "notes": ["BoltzTraP2 interpolated the bands from 330 irreducible k-points. The sums over the Fermi surface are at 300 K, without spin–orbit coupling. The plasma frequency is Drude's, unscreened. All electrons are taken to have one mean free path λ, which isn't calculated. Correlations that make electrons heavier are left out.", "These are the figures of the magnetic order that is given, and can change much with that order.", "The remaining notes are on the crystal's structure and ground state.", "r²SCAN can give a metal moments that are too large, or that the real one lacks, and can choose the wrong order."], "structure": {"cell": {"a": 3.641, "c": 7.394}, "sites": [["Mn", "2a", 0, 0, 0], ["Cu", "2b", 0, 0, 0.5], ["Cu", "4d", 0, 0.5, 0.25]], "relaxed_in": "r²SCAN", "starting_structure": "a calculated one from the Alexandria database"}, "values": {"plasma_frequency_eV": 6.93, "rms_fermi_velocity_1e5_m_per_s": 8.52, "resistivity_times_mean_free_path_1e-16_ohm_m2": 9.49, "lowest_plasma_frequency_eV": 6.93, "highest_plasma_frequency_eV": 6.93, "resistivity_times_mean_free_path_along_best_axis_1e-16_ohm_m2": 8.99, "resistivity_times_mean_free_path_along_worst_axis_1e-16_ohm_m2": 10.7, "spin_polarisation_of_current_percent": 52}, "ground_state": {"method": "r²SCAN", "program": "dft", "energy_above_hull_meV_per_atom": 12, "magnetic_order": "ferromagnetic"}, "notes_on_the_results": {"notes": ["The plasma frequency is 6.93 eV in the ab plane and 6.93 along c, with a root mean square of 6.93.", "The resistivity times λ is 8.99 × 10⁻¹⁶ Ω m² in the ab plane and 10.7 along c, with a harmonic mean of 9.49.", "The mean plasma frequency is 6.04 eV for the majority spin and 3.40 eV for the minority spin, which add in squares. In these sums the two spins have 0.14 and 0.17 states per eV and atom, with root-mean-square velocities of 11.0 and 5.67 × 10⁵ m/s. With one relaxation time, the current's spin polarisation is 52%, in favour of the majority spin."]}, "run_times": {"this_property": ["r²SCAN single point with band energies, 3 runs (4 atoms, 4,500 k-points, spin-polarised): from 6 s (bands at 153 k-points) to 12 s (bands at 320 k-points) on 16 vCPUs (AMD EPYC), summing to 30 s.", "BoltzTraP2, band interpolation and Boltzmann transport, 2 runs (4 atoms, 7 bands): 13 s (153 irreducible k-points) and 14 s (330 irreducible k-points) on 4 vCPUs (Intel Xeon).", "Together these used 9.8 vCPU-minutes."]}}